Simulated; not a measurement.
{"formula": "Ni2PtSn", "space_group": "Fm-3m", "property": "band gap", "method": {"name": "HSE06, without phonons or spin–orbit coupling", "program": "dft", "known_error": "In our tests HSE06 closed several narrow gaps, of up to 0.3 eV, and an optical one of 0.75 eV. A zero can also be false where the real crystal has a lower symmetry."}, "values": {"band_gap_eV": 0.0, "band_gap_with_spin_orbit_eV": null}, "structure": {"cell": {"a": 6.052}, "sites": [["Ni", "8c", 0.25, 0.25, 0.25], ["Pt", "4a", 0, 0, 0], ["Sn", "4b", 0.5, 0.5, 0.5]], "relaxed_in": "r²SCAN", "starting_structure": "a calculated one from the Alexandria database"}, "ground_state": {"method": "r²SCAN", "program": "dft", "energy_above_hull_meV_per_atom": 117, "band_gap_eV": 0.0, "band_gap_with_spin_orbit_eV": 0.0, "magnetic_order": "none"}, "notes_on_the_results": {"notes": ["HSE06 with spin–orbit coupling wasn't run, since so plain a metal would have no gap with it either.", "The remaining notes are on the crystal's structure and ground state.", "Another structure of this formula, one from OQMD in space group P4/mmm, lies 77 meV per atom below the crystal."]}, "run_times": {"this_property": ["HSE06 single point with band energies (4 atoms, 7×7×7 k-mesh, bands at 6 k-points): 11 s on 16 vCPUs (Intel Xeon)."]}}